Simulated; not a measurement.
{"formula": "Li2AgAuI4", "space_group": "I-42m", "property": "band gap", "method": {"name": "HSE06, without phonons or spin–orbit coupling, but for the values that name the coupling", "program": "dft", "known_error": "In our tests on 80 compounds of Cu or Ag, HSE06 missed the measured gap by 0.35 eV on average, and was usually too narrow."}, "notes": ["The change that spin–orbit coupling makes to the gap is from HSE06 made self-consistent with it."], "structure": {"cell": {"a": 6.472, "c": 12.496}, "sites": [["Li", "4d", 0, 0.5, 0.25], ["Ag", "2a", 0, 0, 0], ["Au", "2b", 0, 0, 0.5], ["I", "8i", 0.2478, 0.2478, 0.3699]], "relaxed_in": "r²SCAN+rVV10", "starting_structure": "a calculated one from the Alexandria database"}, "values": {"band_gap_eV": 2.95, "gap_type": "direct", "valence_top_at": "Γ", "conduction_bottom_at": "Γ", "least_direct_gap_eV": 2.95, "band_gap_with_spin_orbit_eV": 2.7, "least_direct_gap_with_spin_orbit_eV": 2.7}, "ground_state": {"method": "r²SCAN+rVV10", "program": "dft", "energy_above_hull_meV_per_atom": 71, "band_gap_eV": 2.22, "band_gap_with_spin_orbit_eV": 2.03, "magnetic_order": "none"}, "run_times": {"this_property": ["HSE06 single point with band energies, 2 runs (8 atoms): 15 s (16 k-points, bands at 1 k-point) and 27 s (32 k-points, bands at 2 k-points) on 16 vCPUs (Intel Xeon).", "HSE06+SOC single point with band energies (8 atoms, 16 k-points, bands at 1 k-point): 59 s on 16 vCPUs (Intel Xeon).", "Together these used 27 vCPU-minutes."]}}